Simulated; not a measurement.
{"formula": "CaPd6Zn5", "space_group": "Cmmm", "property": "electric field gradients and quadrupole couplings", "method": {"name": "r²SCAN", "program": "our DFT code", "known_error": "In our tests on 74 crystals, 83 quadrupole couplings of various elements lay typically 10% from the measured ones, and within 25% four times in five, though small ones can be far off."}, "notes": ["The gradients are for atoms at rest. Vzz is the tensor's principal value of largest size. A coupling is the size of eQVzz/h, for the isotope's tabulated quadrupole moment Q (Stone, IAEA, INDC(NDS)-0833, 2021). A site's number counts its element's sites in the structure's order."], "caution": "Some of these results are doubtful; see the notes after them.", "values": {"sites": {"Ca": {"Vzz_1e21_V_per_m2": -0.69, "asymmetry": 0.22, "isotope": "43Ca", "quadrupole_coupling_size_MHz": 0.685, "highest_NQR_line_MHz": 0.146}, "Pd1": {"Vzz_1e21_V_per_m2": -5.46, "asymmetry": 0.97, "isotope": "105Pd", "quadrupole_coupling_size_MHz": 87.2, "highest_NQR_line_MHz": 23.2}, "Pd2": {"Vzz_1e21_V_per_m2": 5.42, "asymmetry": 0.37, "isotope": "105Pd", "quadrupole_coupling_size_MHz": 86.4, "highest_NQR_line_MHz": 25.3}, "Zn1": {"Vzz_1e21_V_per_m2": -1.97, "asymmetry": 0.37, "Vzz_axis": "along c", "isotope": "67Zn", "quadrupole_coupling_size_MHz": 5.8, "highest_NQR_line_MHz": 1.7}, "Zn2": {"Vzz_1e21_V_per_m2": -2.55, "asymmetry": 0.0, "Vzz_axis": "along c", "isotope": "67Zn", "quadrupole_coupling_size_MHz": 7.53, "highest_NQR_line_MHz": 2.26}, "Zn3": {"Vzz_1e21_V_per_m2": -1.61, "asymmetry": 0.13, "Vzz_axis": "along c", "isotope": "67Zn", "quadrupole_coupling_size_MHz": 4.75, "highest_NQR_line_MHz": 1.42}}}, "structure": {"cell": {"a": 4.126, "b": 12.489, "c": 6.97}, "sites": [["Ca", "2a", 0, 0, 0], ["Pd", "4l", 0, 0.5, 0.2729], ["Pd", "8n", 0, 0.1713, 0.2659], ["Zn", "2d", 0, 0, 0.5], ["Zn", "4i", 0, 0.3238, 0], ["Zn", "4j", 0, 0.3351, 0.5]], "relaxed_in": "r²SCAN", "starting_structure": "a calculated one from the Alexandria database"}, "ground_state": {"method": "r²SCAN", "program": "our DFT code", "energy_above_hull_meV_per_atom": 60, "magnetic_order": "none"}, "notes_on_the_results": {"notes": ["The gradient at Pd1 and Pd2 is what is left of large parts that cancel. In our repeats of gradients over 0.3 × 10²¹ V/m² that passed our other checks, our DFT code's and VASP's sizes differed by over a quarter at 3 of 36 sites of Pd and 12 of 55 of Pt.", "At Ca, Pd1 and Pd2, a coarser mesh of k-points may change the gradient by up to a quarter, or by 0.04 × 10²¹ V/m² where it is small.", "Where the asymmetry is near 1, Vzz's sign and axis say little."]}, "run_times": {"this_property": ["Our DFT code, r²SCAN single point with electric field gradients (12 atoms, 1,120 k-points): 17 s on 16 vCPUs (AMD EPYC).", "Our DFT code, r²SCAN single point with electric field gradients (12 atoms, 480 k-points): 43 s on 4 vCPUs (AMD EPYC).", "Together these used 7.4 vCPU-minutes."]}}